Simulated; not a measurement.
{"formula": "ZnFe2O4", "space_group": "Fd-3m", "property": "the electronic and static permittivities, Born charges and optical vibrations at Γ", "method": {"name": "the dielectric response, starting from the crystal as relaxed in r²SCAN+D3", "program": "our DFT code", "run_in": "PBEsol+U", "as_run": ["Perturbation theory here doesn't take r²SCAN+D3 with spin, so the crystal was relaxed again in PBEsol+U, with a U of 3.5 eV on Fe. Its cell is then 1.1% larger, and its gap on the k-mesh is 1.60 eV."], "in_general": "Perturbation theory gives the electronic permittivity and Born charges, without dispersion corrections. Where it can't take the ground state's functional, the crystal is relaxed in another. Harmonic vibrations give the ions' part. Against measurements, r²SCAN's electronic permittivity was typically 5% off (HSE06's 2%), at worst 31% high or 66% low, and the top frequency 3%. Across 120 crystals, r²SCAN's static permittivity was typically 4% off below 20, and 21% above. Our DFT code gives the electrons' response and force constants. A repeat uses VASP. Our own scripts take slopes where VASP gives only forces or Berry phases, impose symmetry and sum rules, find the modes, and apply Gonze and Lee's formulas.", "caveats": ["In our tests on other crystals, without a U, PBEsol's electronic permittivity was typically 10% above measurement, and more at narrow gaps."]}, "notes": ["Our DFT code calculated the response to a field and the vibrations at Γ by perturbation theory in PBEsol+U, for the relaxed crystal, in its magnetic order and averaged over that order's domains."], "structure": {"origin_choice": 2, "cell": {"a": 8.403}, "sites": [["Zn", "8a", 0.125, 0.125, 0.125], ["Fe", "16d", 0.5, 0.5, 0.5], ["O", "32e", 0.2602, 0.2602, 0.2602]], "relaxed_in": "r²SCAN+D3", "starting_structure": "a measured one from the Crystallography Open Database"}, "values": {"electronic_permittivity": 6.46, "static_permittivity": 18.7, "refractive_index": 2.542, "birefringence": 0, "lowest_optical_vibration_at_Γ_in_cm⁻¹": 111, "highest_vibration_at_Γ_without_the_longitudinal_shift_in_cm⁻¹": 633, "highest_vibration_at_Γ_with_the_longitudinal_shift_in_cm⁻¹": 633}, "notes_on_the_results": {"notes": ["Perturbation theory here doesn't take r²SCAN+D3 with spin, so the crystal was relaxed again in PBEsol+U, with a U of 3.5 eV on Fe. Its cell is then 1.1% larger, and its gap on the k-mesh is 1.60 eV. In our tests on other crystals, without a U, PBEsol's electronic permittivity was typically 10% above measurement, and more at narrow gaps.", "Electronic permittivity ε∞, with the ions held: 6.46. Well below the gap and above the vibrations, the mean gives a refractive index of 2.542.", "Born charges in e, as means over directions: Zn +2.45, Fe +3.60 (principal values +2.95, +2.95 and +4.91), O −2.41.", "Static permittivity, with the ions free and the cell held: 18.7. Of the 12.2 that the ions add to the mean, 6.05 comes from the vibration at 337 cm⁻¹ (kinetic energy 53% O and 44% Fe) and 5.60 from that at 307 cm⁻¹ (55% Fe, 26% O and 19% Zn). The lowest vibration that adds 0.1 or more is at 156 cm⁻¹ (50% Zn, 39% Fe and 11% O), and adds 0.11. The polar vibrations' mean frequency, weighted by what each adds and taken over inverse squares, is 321 cm⁻¹.", "Optical vibrations at Γ, without the longitudinal shift, in cm⁻¹: 111 (×3), 156* (×3), 170 (×3), 200 (×2), 307* (×3), 310 (×3), 337* (×3), 341 (×2), 350 (×3), 389, 425 (×3), 462 (×2), 502* (×3), 547 (×3), 615, 633. Those marked * are infrared-active. The lowest one's kinetic energy is 93% Fe, and the highest one's 100% O. With the field that a long polar wave brings, the polar vibrations reach 586 cm⁻¹ at most, so the highest frequency is still the 633 of one that isn't polar."]}, "run_times": {"this_calculation": ["Our DFT code, PBEsol+U single point, 2 runs (28 atoms, spin-polarised): 38 s (36 k-points) and 77 s (150 k-points) on 4 vCPUs (AMD EPYC).", "Our DFT code, PBEsol+U relaxation (28 atoms, 36 k-points, spin-polarised, 5 steps): 38 s on 16 vCPUs (AMD EPYC).", "Our DFT code, PBEsol+U single point with band energies, 2 runs (28 atoms, 150 k-points, spin-polarised): 35 s (bands at 14 k-points) and 89 s (bands at 65 k-points) on 16 vCPUs.", "Our DFT code, PBEsol+U DFPT Γ-point phonons, permittivity and Born charges with their ground state (28 atoms, 64 k-points, 64-point k-mesh for the field's response in a reduced basis, spin-polarised): 32 min on 16 vCPUs (AMD EPYC).", "Together these used 9.4 vCPU-hours."]}}